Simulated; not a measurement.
{"formula": "Sr2MnS2F2", "space_group": "P-4m2", "property": "magnetic ground state among collinear orders", "method": {"name": "r²SCAN", "program": "dft", "known_error": "On insulators without a U in our tests, it told rightly whether a magnet has a net moment or is an antiferromagnet in 124 of 135, missed measured ordered moments by 0.4 μB on average, and gave an order to 9 of 22 that really have none. Its competing phases and elements may have used any of our builds. Put on one zero, their energies agreed within 0.13 meV per atom in nine of ten, but about one magnetic run in fifty ended in another state."}, "notes": ["The moments are spins alone, and a site's is that within a sphere whose radius is about 0.4 of its atom's shortest bond."], "caution": "Some of these results are doubtful; see the notes after them.", "values": {"magnetic_order": "antiferromagnetic", "kind_of_order_is_decided_in_this_method": true, "net_moment_μB_per_formula_unit": 0.0, "site_moments_μB": {"Mn": [4.13, -4.13]}, "list_of_orders": [{"order": "the ground state's order (spins opposed in all of the Mn–Mn pairs at 3.93 Å and all at 8.95 Å)", "energy_meV_per_magnetic_atom": -118}, {"order": "spins opposed in all of the Mn–Mn pairs at 3.93 Å and none at 8.95 Å", "energy_meV_per_magnetic_atom": -118}, {"order": "spins opposed in half of the Mn–Mn pairs at 3.93 Å and none at 8.95 Å", "energy_meV_per_magnetic_atom": -60}, {"order": "spins opposed in half of the Mn–Mn pairs at 3.93 Å and all at 8.95 Å", "energy_meV_per_magnetic_atom": -60}, {"order": "parallel spins", "energy_meV_per_magnetic_atom": 0}]}, "structure": {"cell": {"a": 3.922, "c": 8.894}, "sites": [["Sr", "2g", 0, 0.5, 0.3348], ["Mn", "1a", 0, 0, 0], ["S", "2g", 0, 0.5, 0.8374], ["F", "1c", 0.5, 0.5, 0.5], ["F", "1d", 0, 0, 0.5]], "relaxed_in": "r²SCAN", "starting_structure": "a calculated one from the Open Quantum Materials Database"}, "ground_state": {"method": "r²SCAN", "program": "dft", "energy_above_hull_meV_per_atom": 22}, "notes_on_the_results": {"notes": ["By their coarse meshes of k-points, the list's energies can be several meV off.", "Spins are opposed in all of the Mn–Mn pairs at 3.92 Å and in none at 5.55 Å. The spins form alternating (111) layers, 2.6 Å apart.", "This is the lowest state found from six collinear starts. The list's distances and energies, per Mn, are from rougher runs with fewer k-points, on the structure relaxed from parallel spins. With the two compared states relaxed and with the full k-points, this state lies 125 meV per Mn below parallel spins. The list leaves out further states, from 0.0 up.", "Without a U, the gap in r²SCAN of a compound with moments on an open d shell can be several times too narrow."]}}